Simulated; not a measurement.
{"formula": "Na4SnO4", "space_group": "P-1", "property": "Bader charges", "method": {"name": "r²SCAN, with Bader's analysis of the density", "program": "our DFT code", "known_error": "In our tests on over 100 crystals, our DFT code's and VASP's mean charges of an element differed by 0.01 e in the median, and by about 0.3 e at most, in perchlorates, where our DFT code's match a calculation with all the electrons."}, "notes": ["A Bader charge is not an oxidation state: in a salt it's usually smaller, and in an alloy it also counts how the atoms share the space.", "Our own script averages the atoms' charges, and gives any maximum of the density on a bond between two like atoms of a non-metal or metalloid to those atoms.", "The values leave out spin–orbit coupling.", "The remaining notes are on the crystal's structure and ground state.", "The gap in r²SCAN is typically 20 to 30% too narrow, by our tests."], "values": {"mean_charges_e": {"Na": 0.86, "Sn": 2.24, "O": -1.42}, "mean_basin_volumes_Å3": {"Na": 9.1, "Sn": 14.7, "O": 20.4}}, "structure": {"cell": {"a": 5.859, "b": 5.871, "c": 8.818, "alpha": 82.22, "beta": 71.16, "gamma": 68.53}, "sites": [["Na", "2i", 0.0195, 0.2644, 0.4359], ["Na", "2i", 0.112, 0.7205, 0.1956], ["Na", "2i", 0.255, 0.2433, 0.0076], ["Na", "2i", 0.4379, 0.2485, 0.596], ["Sn", "2i", 0.3405, 0.7212, 0.7648], ["O", "2i", 0.1244, 0.517, 0.8045], ["O", "2i", 0.2012, 0.986, 0.6201], ["O", "2i", 0.3221, 0.4797, 0.372], ["O", "2i", 0.3506, 0.8401, 0.9573]], "relaxed_in": "r²SCAN", "starting_structure": "a measured one from the Crystallography Open Database"}, "ground_state": {"method": "r²SCAN", "program": "our DFT code", "energy_above_hull_meV_per_atom": 26, "magnetic_order": "none"}, "run_times": {"this_property": ["Our DFT code, r²SCAN single point with Bader charges (18 atoms, 168 k-points): 13 s on 16 vCPUs (AMD EPYC)."]}}